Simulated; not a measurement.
{"formula": "La3FeSiS7", "space_group": "P6_3", "property": "surface energy and band edges", "of": {"face": "(1 0 -1 1)", "terminations": ["half a plane of S, with La (out of LaS) at 0.43 Å and FeSiS at 0.92 Å beneath it as cut", "S (out of LaS), with half a plane of S at 0.34 Å and LaS at 1.21 Å beneath it as cut"]}, "method": {"name": "r²SCAN on a slab", "program": "dft"}, "notes": ["Those differ slightly, which adds to the error of any difference between the runs, and can by itself fail a check.", "The cut isn't flat, but goes round some atoms.", "The cut breaks 12.8 La–S (2.84 to 3.24 Å), 2.7 Fe–S (2.65 Å) and 0.9 Si–S (2.10 Å) bonds per nm², besides 0.9 Fe–Fe (2.92 Å) contacts, for the two new faces together.", "The slab's two sides differ, so its energy and stress are their means, and any pair of numbers is in the order of the terminations.", "The slab is bare and stoichiometric. A learned potential (PET-OMat) chose its cut.", "The remaining notes are on the crystal's structure and ground state.", "r²SCAN can choose the wrong magnetic order, or give one to a crystal that really has none."], "caution": "Some of these results are doubtful; see the notes after them.", "values": {"mean_surface_energy_J_per_m2": null, "ionisation_energy_eV": null, "electron_affinity_eV": null}, "structure": {"cell": {"a": 10.297, "c": 5.836}, "sites": [["La", "6c", 0.1264, 0.3563, 0], ["Fe", "2a", 0, 0, 0.2406], ["Si", "2b", "1/3", "2/3", 0.5826], ["S", "2b", "1/3", "2/3", 0.2226], ["S", "6c", 0.0841, 0.2376, 0.4753], ["S", "6c", 0.1144, 0.5883, 0.7199]], "relaxed_in": "r²SCAN", "starting_structure": "a calculated one from the Materials Project", "slab": {"atoms": 120, "thickness_A": 24.4, "surface_cell": {"a": 10.3, "b": 11.84, "gamma": 64.2}}}, "ground_state": {"method": "r²SCAN", "program": "dft", "energy_above_hull_meV_per_atom": 44, "magnetic_order": "antiferromagnetic"}, "notes_on_the_results": {"notes": ["As cut, the slab has an electric field inside, from a polar cut or from charge that passes between its sides, and it wasn't relaxed. Another termination of this face needn't have one. Such a field tilts a slab's levels, and makes its energy depend on its thickness. So its figures are unreliable, and none is given as a value.", "The remaining notes are on the crystal's structure and ground state.", "Started from a learned potential's guess instead, DFT relaxes the crystal into another form, with space group P1 and 22.71 Å³ per atom, which is 7 meV per atom lower, and which the energy above the hull doesn't count.", "Without a U, the gap in r²SCAN of a compound with moments on an open d shell can be several times too narrow."], "on_the_method": {"known_error": "None applies, since it gives no value."}}, "run_times": {"this_property": ["The learned potential PET-OMat, first guess at the structure, which DFT may not use (24 atoms): 11 s on 4 vCPUs (AMD EPYC).", "The learned potential PET-OMat, screening and relaxations of candidate slabs, 5 runs: from 79 s (at most 96 atoms, 1 face) to 7.7 min (at most 96 atoms, 12 faces) on 16 vCPUs, summing to 18 min.", "r²SCAN relaxation in a fixed cell, 9 runs (spin-polarised, cell with vacuum): from 1.9 min (48 atoms, 8 k-points, 8 steps) to 17 min (72 atoms, 16 k-points, 5 steps) on 16 vCPUs, summing to 59 min.", "r²SCAN relaxation in a fixed cell (120 atoms, 16 k-points, spin-polarised, cell with vacuum, 7 steps): 23 min on 32 vCPUs (Intel Xeon).", "r²SCAN single point, 20 runs (spin-polarised): from 30 s (48 atoms, 3 k-points, cell with vacuum) to 28 min (120 atoms, 9 k-points, cell with vacuum) on 16 vCPUs, summing to 95 min.", "r²SCAN single point, 3 runs (spin-polarised, cell with vacuum): from 10 min (72 atoms, 40 k-points) to 54 min (120 atoms, 30 k-points) on 32 vCPUs (Intel Xeon), summing to 92 min.", "r²SCAN single point with band energies, 3 runs (spin-polarised): from 31 s (24 atoms, 45 k-points, bands at 1 k-point) to 11 min (72 atoms, 10 k-points, bands at 22 k-points, cell with vacuum) on 16 vCPUs, summing to 16 min.", "r²SCAN single point with band energies (24 atoms, 16 k-points, bands at 1 k-point, spin-polarised): 42 s on 4 vCPUs (Intel Xeon).", "r²SCAN single point with band energies (72 atoms, 40 k-points, bands at 22 k-points, spin-polarised, cell with vacuum): 15 min on 32 vCPUs (Intel Xeon).", "HSE06 single point with band energies (24 atoms, 16 k-points, bands at 1 k-point, spin-polarised): 2.1 min on 16 vCPUs (AMD EPYC).", "PBEsol+U single point, 2 runs (24 atoms, 12 k-points, spin-polarised): 23 to 24 s each on 4 vCPUs (AMD EPYC).", "PBEsol+U search for the lowest filling of the orbitals (24 atoms, 12 k-points, spin-polarised, light settings): 2.6 min on 4 vCPUs (AMD EPYC).", "HSE06 single point with band energies (24 atoms, 16 k-points, bands at 1 k-point, spin-polarised): 3.9 min on 32 vCPUs (AMD EPYC).", "HSE06 single point, 2 runs (48 atoms, spin-polarised, cell with vacuum): 5.0 min (6 k-points) and 13 min (3 k-points) on 16 vCPUs.", "HSE06 single point, 2 runs (spin-polarised, cell with vacuum): 11 min (48 atoms, 8 k-points) and 23 min (72 atoms, 4 k-points) on 32 vCPUs.", "r²SCAN single point, 3 runs (72 atoms, spin-polarised, cell with vacuum): from 17 min (9 k-points) to 35 min (36 k-points) on 16 vCPUs (Intel Xeon), summing to 86 min.", "r²SCAN single point (72 atoms, 9 k-points, spin-polarised, cell with vacuum): 43 min on 32 vCPUs (Intel Xeon).", "r²SCAN single point, with its SCF unconverged (72 atoms, 9 k-points, spin-polarised, cell with vacuum): 10 min on 16 vCPUs (AMD EPYC).", "r²SCAN relaxation in a fixed cell (72 atoms, 21 k-points, spin-polarised, cell with vacuum, 6 steps): 2.4 h on 16 vCPUs (AMD EPYC).", "Together these used 232 vCPU-hours.", "These runs were for 8 cuts of its faces together."]}}